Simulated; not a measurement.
{"material": "amorphous SiO₂/largely crystalline HfO₂ with an oxide layer of 50% Ba and 50% Ga", "family": "dipole layers between amorphous silica and largely crystalline hafnia", "design": {"dopant": "Ga", "codopant": "Ba", "share": 50}, "added_cations_1e14_per_cm2": {"Ba": 3.63, "Ga": 3.63}, "method": "Learned potentials made this structure. NEP89 quenched the two films, and PET-MAD relaxed them, and then, with every mass set to 25 u, melted the middle of the stack at 5000 K, held it at 3200 K for 4.5 ps, cooled it to 1400 K in 9 ps and then to 100 K, and relaxed it. r²SCAN at 500 eV (PAW, Γ point, dipole correction) then relaxed it for up to 12 steps, towards 0.12 eV/Å. Atoms tagged 0 stayed where the potentials put them, and those tagged 2 moved as one body. The undoped stacks' and crystalline oxides' values were calculated beforehand in the DFT code, with the same PAW files. A threshold shift is the vacuum step of a blank, which is the same stack with a layer of HfO₂, less this stack's.", "check_against_measurements": "This method missed its check: for six elements, differences between mean shifts were 0.32 V off, where 0.25 was allowed and predicting no change gives 0.44. That supports a large change's direction, and not its size. The other quantities are unchecked. No measured shift was compared for Ba. No measured shift was compared for Ga.", "limits": "There is no silicon channel, gate metal or fixed charge, and the layer was put at the interface by hand. The potentials have no explicit long-range electrostatics. PET-MAD's energies favour large dipoles more than r²SCAN's do, so it probably exaggerates differences between layers. The slab's free faces can set its gap. The melt's height is fixed by an assumed volume for each oxide, which the added thickness mostly repeats.", "note": "This is one small glass. Its step scatters from glass to glass by 0.6 to 1.2 V, depending on the layer, so only the mean of many is a prediction. A state's shares are as the DFT code divides it among the atoms, and another division would give other shares.", "zero_of_the_shifts": "The blank only adds HfO₂ to HfO₂, which should shift nothing, yet its vacuum step lies 0.26 ± 0.05 V from that of the stack with no layer, for an unknown cause. So the zero of these shifts is unsure by about that much, and those from the blank were mostly more negative than the measured ones.", "threshold_shift_of_all_cells_V": {"mean": -0.695, "standard_error": 0.082, "cells": 128, "mean_from_the_stack_with_no_layer": -0.43}, "r2SCAN": {"vacuum_step_hafnia_less_silica_eV": -1.794, "slab_gap_eV": 3.88, "highest_filled_state_shares": {"O": 0.94, "Si": 0.04, "Hf": 0.0, "Ba": 0.02, "Ga": 0.0}, "lowest_empty_state_shares": {"O": 0.4, "Si": 0.0, "Hf": 0.59, "Ba": 0.0, "Ga": 0.0}, "threshold_shift_V": 0.114, "largest_force_left_eV_per_angstrom": 0.058, "dopants": {"Ba": {"effective_coordination_number": 5.48, "oxygen_bond_angstrom": 2.714, "share_of_its_oxygens_on_Si": 0.64, "share_of_its_oxygens_on_Hf": 0.56}, "Ga": {"effective_coordination_number": 3.92, "oxygen_bond_angstrom": 1.848, "share_of_its_oxygens_on_Si": 0.5, "share_of_its_oxygens_on_Hf": 0.43}}, "Si_O_Si_bridges": 39, "oxygens_on_one_Si": 18, "O_O_bonds": 0}, "structure_from_the_learned_potentials": {"cell_angstrom": [10.5, 10.5, 29.0], "elements": "O O Si O O Si O Si Si O O O Si O O O O O O O O O O Si O O O O O Si Si O Si Si O O O O Si O O O O Si Si O Si Si Si O O Si Si O Si O O O Si O O O Si O Si O O Si O O O Si O O Hf O O O Hf O Hf O O O O O O Hf O O Hf O O O O O Hf O Hf O Hf O Hf O Hf Hf O Hf Hf Hf O Hf O O Hf O O Hf O Hf O Hf O O O O O O O O Hf Hf O Hf O O O O Hf O Hf O O O O Ba Ba O O Ga Ga Ga Ba O O Ga Ba O O O O O", "tags": "101110010000011110111100011001100101111000100010100000101101001000011010121221211211122112111121122211222212222121212122112212211112111222211212111111111111111111", "positions_angstrom": [[7.005, 7.299, 11.327], [4.267, 9.809, 8.676], [3.692, 1.311, 11.608], [10.077, 0.712, 16.449], [2.4, 9.072, 14.542], [1.011, 0.326, 6.629], [6.202, 9.382, 6.756], [6.586, 2.016, 12.447], [4.406, 6.244, 7.098], [1.91, 1.123, 5.528], [3.037, 5.492, 7.489], [6.726, 3.792, 5.068], [10.164, 8.204, 6.516], [0.942, 6.197, 9.986], [7.201, 0.831, 13.366], [10.246, 6.123, 18.302], [9.658, 4.119, 10.38], [7.624, 4.59, 7.486], [2.093, 8.946, 10.184], [3.164, 0.334, 12.819], [3.686, 5.198, 12.738], [3.032, 0.885, 10.208], [8.337, 10.475, 7.747], [10.288, 6.881, 9.058], [7.386, 8.302, 8.795], [1.674, 3.868, 9.192], [8.3, 9.626, 10.977], [5.408, 3.419, 7.35], [9.9, 5.67, 8.052], [7.493, 6.934, 12.88], [3.006, 0.101, 14.432], [10.489, 1.35, 7.335], [3.357, 1.663, 6.054], [0.738, 4.593, 10.296], [8.288, 2.269, 6.415], [3.155, 2.777, 11.944], [1.225, 4.47, 11.847], [8.772, 5.991, 12.999], [7.918, 8.197, 10.328], [9.252, 4.658, 5.564], [2.946, 2.609, 7.336], [0.332, 9.541, 5.903], [5.328, 1.426, 11.581], [2.288, 4.052, 7.664], [7.985, 3.82, 6.096], [8.599, 2.178, 9.05], [8.276, 3.254, 10.178], [4.647, 9.438, 7.135], [2.75, 10.051, 9.269], [0.233, 6.815, 5.882], [1.908, 10.267, 7.854], [6.268, 4.406, 8.34], [8.918, 1.454, 7.653], [4.84, 5.424, 5.732], [1.221, 0.856, 16.6], [10.433, 8.205, 8.131], [7.72, 8.407, 13.573], [6.839, 3.991, 9.799], [7.622, 9.087, 7.41], [9.292, 7.315, 10.238], [4.16, 0.255, 6.282], [5.475, 5.844, 8.306], [3.911, 4.367, 19.26], [4.175, 7.852, 6.888], [10.364, 5.351, 6.52], [8.543, 8.26, 6.357], [1.026, 4.237, 6.663], [2.569, 4.053, 12.696], [1.846, 1.087, 15.125], [4.233, 2.712, 5.138], [7.934, 2.488, 11.564], [5.255, 3.833, 5.754], [7.85, 0.719, 19.22], [6.66, 0.793, 23.871], [1.324, 9.411, 19.598], [6.663, 4.292, 23.881], [1.409, 0.79, 23.872], [5.475, 6.049, 18.281], [2.704, 9.533, 23.503], [7.829, 6.104, 17.604], [4.106, 7.789, 18.698], [9.43, 2.54, 22.112], [1.821, 10.003, 17.274], [1.678, 2.001, 17.666], [9.992, 9.476, 18.555], [9.101, 7.792, 23.924], [6.708, 6.039, 21.92], [2.013, 8.035, 16.253], [4.814, 4.538, 15.405], [6.705, 9.542, 21.914], [2.354, 4.37, 16.021], [2.033, 3.695, 14.185], [1.915, 7.636, 18.395], [5.513, 7.728, 20.314], [6.709, 2.549, 21.918], [6.129, 2.838, 17.977], [9.269, 4.39, 17.706], [1.457, 6.036, 21.92], [2.707, 2.536, 23.505], [6.661, 7.794, 23.873], [6.672, 9.576, 19.786], [7.943, 3.974, 16.26], [7.956, 9.539, 23.498], [4.177, 9.535, 22.112], [0.043, 0.79, 22.398], [7.957, 2.538, 23.502], [2.122, 6.183, 15.581], [7.957, 6.039, 23.505], [2.705, 6.034, 23.507], [0.042, 7.789, 22.399], [3.85, 7.786, 23.93], [6.908, 2.521, 19.757], [3.855, 4.285, 23.932], [9.877, 10.031, 13.684], [5.291, 7.787, 22.402], [0.341, 7.815, 20.382], [4.179, 6.037, 22.119], [6.927, 6.168, 19.655], [1.408, 7.786, 23.875], [0.046, 4.29, 22.402], [0.434, 4.169, 16.552], [1.093, 2.568, 19.642], [9.101, 0.787, 23.923], [9.428, 9.54, 22.106], [5.608, 0.887, 20.263], [3.849, 0.781, 23.925], [1.459, 2.546, 21.918], [3.192, 5.815, 19.557], [0.362, 4.342, 20.22], [3.279, 9.452, 19.545], [9.09, 7.807, 17.72], [5.296, 4.289, 22.406], [4.336, 0.302, 15.271], [1.179, 6.157, 19.735], [3.939, 7.864, 16.752], [4.181, 2.539, 22.118], [1.455, 9.537, 21.916], [9.104, 4.288, 23.926], [5.29, 0.787, 22.4], [7.904, 4.343, 19.538], [6.068, 4.562, 16.92], [1.412, 4.289, 23.88], [7.962, 7.935, 19.504], [9.429, 6.039, 22.116], [5.61, 9.248, 18.207], [5.853, 8.75, 15.333], [1.089, 8.154, 12.193], [9.698, 2.537, 18.591], [3.841, 4.151, 17.626], [8.274, 9.976, 12.76], [5.241, 4.843, 13.629], [9.524, 9.576, 15.391], [9.342, 3.823, 13.923], [0.506, 0.745, 20.186], [2.975, 3.142, 19.739], [9.412, 0.705, 18.277], [4.218, 0.975, 17.837], [5.308, 4.224, 20.178], [10.446, 8.097, 16.109], [6.249, 3.356, 13.266], [6.202, 6.377, 13.713], [8.123, 9.13, 16.51]]}, "structure_after_r2SCAN": {"cell_angstrom": [10.5, 10.5, 29.0], "elements": "O O Si O O Si O Si Si O O O Si O O O O O O O O O O Si O O O O O Si Si O Si Si O O O O Si O O O O Si Si O Si Si Si O O Si Si O Si O O O Si O O O Si O Si O O Si O O O Si O O Hf O O O Hf O Hf O O O O O O Hf O O Hf O O O O O Hf O Hf O Hf O Hf O Hf Hf O Hf Hf Hf O Hf O O Hf O O Hf O Hf O Hf O O O O O O O O Hf Hf O Hf O O O O Hf O Hf O O O O Ba Ba O O Ga Ga Ga Ba O O Ga Ba O O O O O", "tags": "101110010000011110111100011001100101111000100010100000101101001000011010121221211211122112111121122211222212222121212122112212211112111222211212111111111111111111", "positions_angstrom": [[7.005, 7.326, 11.326], [4.267, 9.809, 8.676], [3.664, 1.367, 11.534], [9.931, 0.801, 16.298], [2.275, 9.135, 14.426], [1.011, 0.326, 6.629], [6.202, 9.382, 6.756], [6.528, 2.05, 12.406], [4.406, 6.244, 7.098], [1.91, 1.123, 5.528], [3.037, 5.492, 7.489], [6.726, 3.792, 5.068], [10.164, 8.204, 6.516], [0.942, 6.201, 9.976], [7.094, 0.852, 13.341], [10.118, 6.227, 18.138], [9.629, 4.136, 10.369], [7.624, 4.59, 7.486], [2.092, 8.981, 10.195], [3.089, 0.405, 12.729], [3.635, 5.278, 12.656], [3.013, 0.941, 10.135], [8.337, 10.475, 7.747], [10.288, 6.881, 9.058], [7.386, 8.302, 8.795], [1.66, 3.868, 9.186], [8.277, 9.653, 10.932], [5.408, 3.419, 7.35], [9.9, 5.67, 8.052], [7.499, 6.98, 12.878], [2.879, 0.168, 14.328], [10.489, 1.35, 7.335], [3.357, 1.663, 6.054], [0.712, 4.598, 10.272], [8.288, 2.269, 6.415], [3.172, 2.849, 11.869], [1.178, 4.464, 11.821], [8.792, 6.062, 12.996], [7.915, 8.208, 10.317], [9.252, 4.658, 5.564], [2.946, 2.609, 7.336], [0.332, 9.541, 5.903], [5.3, 1.446, 11.51], [2.288, 4.052, 7.664], [7.985, 3.82, 6.096], [8.599, 2.178, 9.05], [8.262, 3.252, 10.172], [4.647, 9.438, 7.135], [2.748, 10.065, 9.26], [0.233, 6.815, 5.882], [1.908, 10.267, 7.854], [6.268, 4.406, 8.34], [8.918, 1.454, 7.653], [4.84, 5.424, 5.732], [1.074, 0.931, 16.461], [10.433, 8.205, 8.131], [7.718, 8.465, 13.558], [6.83, 3.988, 9.799], [7.622, 9.087, 7.41], [9.3, 7.336, 10.239], [4.16, 0.255, 6.282], [5.475, 5.844, 8.306], [3.756, 4.434, 19.128], [4.175, 7.852, 6.888], [10.364, 5.351, 6.52], [8.543, 8.26, 6.357], [1.026, 4.237, 6.663], [2.551, 4.1, 12.632], [1.698, 1.142, 14.986], [4.233, 2.712, 5.138], [7.914, 2.485, 11.558], [5.255, 3.833, 5.754], [7.691, 0.777, 19.044], [6.51, 0.889, 23.721], [1.181, 9.507, 19.458], [6.513, 4.389, 23.731], [1.259, 0.887, 23.722], [5.328, 6.135, 18.139], [2.554, 9.63, 23.353], [7.684, 6.206, 17.472], [3.956, 7.87, 18.546], [9.28, 2.637, 21.962], [1.671, 10.08, 17.137], [1.52, 2.079, 17.529], [9.855, 9.572, 18.411], [8.951, 7.889, 23.774], [6.558, 6.136, 21.77], [1.862, 8.097, 16.129], [4.714, 4.619, 15.294], [6.555, 9.639, 21.764], [2.236, 4.416, 15.939], [2.018, 3.723, 14.116], [1.78, 7.729, 18.26], [5.356, 7.822, 20.166], [6.559, 2.646, 21.768], [6.008, 2.907, 17.84], [9.138, 4.485, 17.588], [1.307, 6.133, 21.77], [2.557, 2.633, 23.355], [6.511, 7.89, 23.723], [6.505, 9.667, 19.633], [7.835, 4.069, 16.141], [7.806, 9.636, 23.348], [4.027, 9.632, 21.962], [-0.107, 0.887, 22.248], [7.807, 2.635, 23.352], [1.962, 6.227, 15.506], [7.807, 6.136, 23.355], [2.555, 6.131, 23.357], [-0.108, 7.886, 22.249], [3.7, 7.883, 23.78], [6.797, 2.598, 19.598], [3.705, 4.382, 23.782], [9.807, 10.148, 13.588], [5.141, 7.884, 22.252], [0.192, 7.907, 20.23], [4.029, 6.134, 21.969], [6.773, 6.272, 19.513], [1.258, 7.883, 23.725], [-0.104, 4.386, 22.252], [0.293, 4.214, 16.434], [0.93, 2.655, 19.492], [8.951, 0.884, 23.773], [9.278, 9.637, 21.956], [5.471, 0.983, 20.115], [3.699, 0.878, 23.775], [1.309, 2.643, 21.768], [3.032, 5.88, 19.404], [0.198, 4.436, 20.052], [3.136, 9.541, 19.402], [8.941, 7.899, 17.59], [5.146, 4.386, 22.256], [4.197, 0.38, 15.184], [1.028, 6.251, 19.584], [3.791, 7.942, 16.606], [4.032, 2.636, 21.968], [1.305, 9.634, 21.766], [8.955, 4.384, 23.775], [5.141, 0.884, 22.25], [7.752, 4.447, 19.406], [5.965, 4.65, 16.792], [1.262, 4.386, 23.73], [7.808, 8.037, 19.366], [9.279, 6.136, 21.966], [5.46, 9.324, 18.052], [5.72, 8.836, 15.21], [0.944, 8.207, 12.142], [9.504, 2.606, 18.468], [3.707, 4.208, 17.502], [8.2, 10.044, 12.693], [5.195, 4.911, 13.535], [9.379, 9.643, 15.261], [9.337, 3.842, 13.865], [0.369, 0.838, 20.055], [2.815, 3.215, 19.606], [9.241, 0.778, 18.092], [4.077, 1.069, 17.712], [5.151, 4.306, 20.033], [10.295, 8.163, 15.961], [6.176, 3.404, 13.185], [6.2, 6.415, 13.692], [7.982, 9.245, 16.408]]}, "run_times": ["melt and quench of 2 cells with the learned potential PET-MAD, 64 runs (162 atoms): 2,363 to 5,085 s each on 4 vCPUs (AMD EPYC, Intel Xeon).", "r²SCAN relaxation, 128 runs (162 atoms): 105 to 721 s each on 16 vCPUs (AMD EPYC, Intel Xeon).", "HSE06 single point, 4 runs (162 atoms): 420 to 1,134 s each on 16 vCPUs (AMD EPYC, Intel Xeon)."]}